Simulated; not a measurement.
{"formula": "V3Rh2Pt", "space_group": "Imma", "property": "plasma frequency and Fermi velocity", "method": {"name": "r²SCAN", "program": "The DFT code and BoltzTraP2 26.3.1", "known_error": "In our tests on 28 metals, its plasma frequencies missed the measured ones by 13% in the median and were mostly too high, most of all in the magnets Fe and FeSn, at 1.7 and 2.6 times the measured."}, "notes": ["BoltzTraP2 interpolated the bands from 1319 irreducible k-points. The sums over the Fermi surface are at 300 K, without spin–orbit coupling. The plasma frequency is Drude's, unscreened. All electrons are taken to have one mean free path λ, which isn't calculated. Correlations that make electrons heavier are left out.", "These are the figures of the magnetic order that is given, and can change much with that order.", "The remaining notes are on the crystal's structure and ground state.", "r²SCAN can give a metal moments that are too large, or that the real one lacks, and can choose the wrong order."], "caution": "The crystal's structure or ground state is in some doubt; see the notes after the results.", "structure": {"cell": {"a": 3.853, "b": 7.414, "c": 11.525}, "sites": [["V", "4a", 0, 0, 0], ["V", "8h", 0, 0.0078, 0.335], ["Rh", "4e", 0, 0.25, 0.1657], ["Rh", "4e", 0, 0.25, 0.5013], ["Pt", "4e", 0, 0.25, 0.8333]], "relaxed_in": "r²SCAN", "starting_structure": "a calculated one from the Alexandria database"}, "values": {"plasma_frequency_eV": 4.36, "rms_fermi_velocity_1e5_m_per_s": 3.56, "resistivity_times_mean_free_path_1e-16_ohm_m2": 10.3, "lowest_plasma_frequency_eV": 3.81, "highest_plasma_frequency_eV": 5.01, "resistivity_times_mean_free_path_along_best_axis_1e-16_ohm_m2": 7.77, "resistivity_times_mean_free_path_along_worst_axis_1e-16_ohm_m2": 14.4, "spin_polarisation_of_current_percent": -2}, "ground_state": {"method": "r²SCAN", "program": "dft", "energy_above_hull_meV_per_atom": 26, "magnetic_order": "ferrimagnetic", "kind_of_order_is_decided_in_this_method": false}, "notes_on_the_results": {"notes": ["The plasma frequency is 5.01 eV along a, 4.16 along b and 3.81 along c, with a root mean square of 4.36.", "The resistivity times λ is 7.77 × 10⁻¹⁶ Ω m² along a, 10.8 along b and 14.4 along c, with a harmonic mean of 10.3.", "The mean plasma frequency is 3.05 eV for the majority spin and 3.11 eV for the minority spin, which add in squares. In these sums the two spins have 0.37 and 0.41 states per eV and atom, with root-mean-square velocities of 3.61 and 3.51 × 10⁵ m/s. With one relaxation time, the current's spin polarisation is 2%, in favour of the minority spin.", "The remaining notes are on the crystal's structure and ground state.", "The magnetic order is undecided, since the lowest states are too close to rank with confidence."]}, "run_times": {"this_property": ["r²SCAN single point with band energies, 10 runs (12 atoms, 640 k-points, spin-polarised): from 42 s (bands at 78 k-points) to 93 s (bands at 320 k-points) on 16 vCPUs (AMD EPYC), summing to 12 min.", "BoltzTraP2, band interpolation and Boltzmann transport, 4 runs (12 atoms): from 8 s (20 bands, 78 irreducible k-points) to 19 s (21 bands, 1,319 irreducible k-points) on 4 vCPUs (AMD EPYC), summing to 52 s.", "Together these used 3.3 vCPU-hours."]}}